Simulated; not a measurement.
{"formula": "HfTi2", "space_group": "P-62m", "property": "Bader charges", "method": {"name": "r²SCAN, with Bader's analysis of an all-electron density by linearised augmented plane waves (LAPW), on the structure that was relaxed by PAW", "program": "The DFT code, after a first analysis in the DFT code", "known_error": "LAPW is used since a first analysis by PAW showed a very flat density between the atoms. There a small change of the density can create, remove or multiply the electrons outside the atoms, and the DFT code warns that even a small error or strain can change an atom's charge by over 1 e. We give no figure for LAPW's own error, and these values are for one functional, one volume and one k-mesh, and for its default basis. A larger basis can still change or remove a faint maximum."}, "notes": ["Sites are numbered by element in the order of the structure's list, and are given only where an element's atoms differ by 0.05 e or more.", "A Bader charge is not an oxidation state: in a salt it's usually smaller, and in an alloy it also counts how the atoms share the space.", "Our own script averages the atoms' charges, and gives any maximum of the density on a bond between two like atoms of a non-metal or metalloid to those atoms.", "Electrons between the atoms, as in an electride, count as an atom's unless the density has a maximum there.", "The values leave out spin–orbit coupling."], "structure": {"cell": {"a": 5.273, "c": 4.744}, "sites": [["Hf", "2c", "1/3", "2/3", 0], ["Ti", "1a", 0, 0, 0], ["Ti", "3g", 0.3158, 0, 0.5]], "relaxed_in": "r²SCAN", "starting_structure": "a calculated one from the Open Quantum Materials Database"}, "values": {"mean_charges_e": {"Hf": -0.53, "Ti": 0.34}, "charges_of_unlike_sites_e": {"Ti1": 0.4, "Ti2": 0.32}, "mean_basin_volumes_Å3": {"Hf": 24.3, "Ti": 16.0}, "electrons_outside_the_atoms_per_formula_unit": 0.14}, "ground_state": {"method": "r²SCAN", "program": "dft", "energy_above_hull_meV_per_atom": 62, "magnetic_order": "none"}, "notes_on_the_results": {"notes": ["The density has maxima away from the nuclei, whose 0.14 electrons per formula unit belong to no atom.", "Those maxima are faint: on the way to a nearby nucleus the density falls by at most 0.037%. The charges of a formula unit's atoms add up to the electrons outside the atoms, and so depend on them too.", "A run by PAW on the same build, with a cutoff of 700 eV, has 0.14 electrons per formula unit outside the atoms, and the same charges within 0.01 e.", "The remaining notes are on the crystal's structure and ground state.", "The crystal lies 62 meV per atom above another structure of this formula, one from OQMD in space group P6/mmm."]}, "run_times": {"this_property": ["r²SCAN single point with Bader charges (6 atoms, 1,100 k-points): 53 s on 4 vCPUs (Intel Xeon).", "r²SCAN all-electron LAPW single point with Bader charges (6 atoms, 1,100 k-points): 2.0 min on 4 vCPUs (Intel Xeon).", "r²SCAN single point with Bader charges (6 atoms, 1,100 k-points, 700 eV cutoff): 26 s on 4 vCPUs (Intel Xeon).", "Together these used 13 vCPU-minutes."]}}